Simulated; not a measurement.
{"formula": "Ag9InAl2", "space_group": "P4/mmm", "property": "optical response and colour of a metal", "method": {"name": "r²SCAN", "program": "dft", "known_error": "In our tests on 21 metals, its reflectance near 633 nm missed the measured one by 4 percentage points in the median, but by 19 to 28 in copper, TiN and AuAl₂, and in an earlier test by 38 in VN."}, "notes": ["The spectrum is that of independent particles, without local fields or spin–orbit coupling. The free electrons' damping isn't calculated, but taken as 0.1 eV. The transitions between bands are smeared by 0.1 eV, and their lifetimes, which would smooth peaks and dips, are left out.", "A reflectance is a flat surface's at normal incidence, and the colour is that of its mirror reflection in daylight. They and ε are means over polarisations. The film is free-standing and has that mean ε, and the sunlight is AM1.5G. The sphere is far smaller than the wavelength, and a value for a range is a mean over photon energy.", "r²SCAN puts the filled d bands of Ag too high, so any transitions from them begin too low, in a true metal by some tenths of an eV.", "The lowest plasmon is taken as the first energy at which ε₁ rises through zero with an ε₂ under 2, or under 5 if that zero is sharp."], "structure": {"cell": {"a": 4.116, "c": 12.183}, "sites": [["Ag", "1a", 0, 0, 0], ["Ag", "2e", 0, 0.5, 0.5], ["Ag", "2g", 0, 0, 0.338], ["Ag", "4i", 0, 0.5, 0.1761], ["In", "1c", 0.5, 0.5, 0], ["Al", "2h", 0.5, 0.5, 0.3375]], "relaxed_in": "r²SCAN", "starting_structure": "a calculated one from the Alexandria database"}, "values": {"unscreened_plasma_energy_of_free_electrons_eV": 8.02, "least_unscreened_plasma_energy_over_polarisations_eV": 7.86, "polarisation_of_plasmon_and_onset": "none, as they are those of the mean ε", "lowest_plasmon_eV": null, "interband_onset_eV": null, "reflectance_percent": {"450 nm": 67, "550 nm": 80, "633 nm": 81, "650 nm": 80}, "permittivity_at_633_nm": {"ε1": -19, "ε2": 11}, "interband_ε2": {"0.5 eV": 29, "0.75 eV": 31, "1 eV": 9.7, "1.25 eV": 7.1, "1.5 eV": 11, "2 eV": 9.1, "3 eV": 6.4, "5 eV": 4.1}, "plasmonic_quality_−ε1/ε2_at_633_nm": 1.8, "colour_CIELAB": {"L*": 91, "a*": 0, "b*": 9, "C*": 9}, "sunlight_absorbed_by_an_opaque_piece_percent": 18, "daylight_through_a_10_nm_film_percent": 37, "width_of_hyperbolic_range_eV": 0.0, "absorption_of_a_small_sphere_in_water_um2_per_um3": {"400 to 700 nm": 22, "700 to 1350 nm": 2.3}, "mean_interband_ε2_from_800_to_2500_nm": 16}, "ground_state": {"method": "r²SCAN", "program": "dft", "energy_above_hull_meV_per_atom": 36, "magnetic_order": "none"}, "notes_on_the_results": {"notes": ["The free electrons' plasma energy is 8.02 eV (8.1 across c and 7.9 along c). The mean ε₁ first rises through zero at 8.26 eV, but with an ε₂ of 2.3 that is too damped to count as a plasmon. With such a loss a zero counts only if its width is under a fifth of its energy, and this one's width is more than that energy. The mean ε has no plasmon up to 22 eV.", "Up to 8 eV, the mean ε₂ of the transitions between bands has a local peak of 14 at 1.7 eV. It is already over 1 at 0.3 eV, the lowest energy that is looked at, so no onset is given.", "The absorption of a small sphere of it in water has no strong, clear peak between 0.5 and 5 eV, but rises to 105 μm² per μm³ by 5 eV. The sphere's plasmon needs ε₁ near −3.5 and a small ε₂."]}, "run_times": {"this_property": ["r²SCAN single point with independent-particle optics (12 atoms, 288 k-points, 161 bands, k·p interpolation between the k-points): 3.2 min on 4 vCPUs (Intel Xeon)."]}}